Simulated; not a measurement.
{"formula": "C16H10N4O2", "space_group": "P-1", "property": "relaxed structure and formation energy", "method": {"name": "r²SCAN+rVV10", "program": "dft", "known_error": "On molecular and organic crystals with hydrogen in our tests, none with a Hubbard U, it put 14 formation energies 0.1 eV per atom below their measured enthalpies, and made volumes 5% too small, on average. Its competing phases and elements may have used any of our builds. Put on one zero, their energies agreed within 0.13 meV per atom in nine of ten, but about one magnetic run in fifty ended in another state."}, "notes": ["The hull is built from a list of measured and predicted phases of these elements, in the same method. Most of those were relaxed by a learned potential and then loosely by DFT, which in a few left the potential's cell as it was.", "The formation energy leaves out zero-point energy, which matters with so much hydrogen.", "The cohesive energy is relative to free atoms, and not to free molecules.", "An organic compound can lie far above the hull and still keep, since its bonds change only over high barriers.", "The groups are judged by their atoms' distances, and leave out bonds to metals.", "A label such as C1 counts that element's sites, in the structure's order.", "The formation energy is relative to graphite, H₂ molecules, O₂ molecules and N₂ molecules.", "Our list of phases has no other structure of this formula, so none was compared.", "In a crystal of molecules, the gap in r²SCAN+rVV10 was typically 35 to 45% narrower than by G₀W₀ in our tests."], "structure": {"cell": {"a": 7.29, "b": 7.567, "c": 11.962, "alpha": 75.01, "beta": 83.36, "gamma": 80.7}, "sites": [["C", "2i", 0.0348, 0.4505, 0.1482], ["C", "2i", 0.0421, 0.6945, 0.8711], ["C", "2i", 0.0812, 0.1727, 0.0876], ["C", "2i", 0.1473, 0.2883, 0.4674], ["C", "2i", 0.2101, 0.0987, 0.4679], ["C", "2i", 0.2217, 0.992, 0.3873], ["C", "2i", 0.2265, 0.4646, 0.127], ["C", "2i", 0.2266, 0.3412, 0.7791], ["C", "2i", 0.2459, 0.6347, 0.1532], ["C", "2i", 0.2648, 0.1524, 0.7496], ["C", "2i", 0.2701, 0.0174, 0.5796], ["C", "2i", 0.2733, 0.1823, 0.0678], ["C", "2i", 0.2933, 0.8069, 0.4217], ["C", "2i", 0.3441, 0.8325, 0.6145], ["C", "2i", 0.3484, 0.3274, 0.0873], ["C", "2i", 0.3533, 0.729, 0.5333], ["H", "2i", 0.0276, 0.0561, 0.0729], ["H", "2i", 0.0876, 0.3986, 0.3989], ["H", "2i", 0.1893, 0.7043, 0.855], ["H", "2i", 0.1753, 0.0515, 0.301], ["H", "2i", 0.3018, 0.7197, 0.3617], ["H", "2i", 0.3635, 0.0737, 0.0368], ["H", "2i", 0.3719, 0.6948, 0.1488], ["H", "2i", 0.3934, 0.7723, 0.6996], ["H", "2i", 0.4071, 0.5835, 0.5578], ["H", "2i", 0.4969, 0.334, 0.073], ["O", "2i", 0.3248, 0.0148, 0.8202], ["O", "2i", 0.3525, 0.4278, 0.7797], ["N", "2i", 0.0447, 0.3939, 0.8137], ["N", "2i", 0.0864, 0.7173, 0.1883], ["N", "2i", 0.1646, 0.3234, 0.5668], ["N", "2i", 0.2393, 0.1582, 0.6371]], "relaxed_in": "r²SCAN+rVV10", "before_relaxation": {"source": "a measured one from the Crystallography Open Database", "space_group": "P-1", "cell": {"a": 7.393, "b": 7.675, "c": 12.117, "alpha": 75.37, "beta": 83.37, "gamma": 79.04}, "sites": [["C", "2i", 0.0349, 0.4493, 0.1481], ["C", "2i", 0.0424, 0.6911, 0.8714], ["C", "2i", 0.0799, 0.1737, 0.0886], ["C", "2i", 0.1501, 0.2908, 0.4704], ["C", "2i", 0.2111, 0.102, 0.4698], ["C", "2i", 0.2223, 0.9975, 0.3891], ["C", "2i", 0.2237, 0.457, 0.1285], ["C", "2i", 0.2249, 0.3367, 0.78], ["C", "2i", 0.244, 0.6234, 0.156], ["C", "2i", 0.2619, 0.1499, 0.7497], ["C", "2i", 0.2685, 0.0184, 0.5796], ["C", "2i", 0.2698, 0.1778, 0.0694], ["C", "2i", 0.2904, 0.8134, 0.4221], ["C", "2i", 0.3393, 0.8331, 0.6137], ["C", "2i", 0.3446, 0.3178, 0.0891], ["C", "2i", 0.3479, 0.7326, 0.5326], ["H", "2i", 0.0345, 0.0774, 0.074], ["H", "2i", 0.104, 0.3791, 0.4076], ["H", "2i", 0.1683, 0.6941, 0.8584], ["H", "2i", 0.185, 0.0505, 0.3156], ["H", "2i", 0.2985, 0.7412, 0.3699], ["H", "2i", 0.3471, 0.0841, 0.0429], ["H", "2i", 0.3563, 0.6639, 0.1503], ["H", "2i", 0.3785, 0.78, 0.6867], ["H", "2i", 0.3929, 0.6079, 0.5518], ["H", "2i", 0.4708, 0.3197, 0.0767], ["O", "2i", 0.3177, 0.0118, 0.8191], ["O", "2i", 0.3491, 0.4186, 0.7804], ["N", "2i", 0.0444, 0.3943, 0.8138], ["N", "2i", 0.087, 0.7113, 0.19], ["N", "2i", 0.1665, 0.3248, 0.5686], ["N", "2i", 0.2391, 0.1578, 0.6378]]}}, "values": {"formation_energy_eV_per_atom": -0.036, "energy_above_hull_meV_per_atom": 279, "cohesive_energy_eV_per_atom": 5.4, "band_gap_eV": 3.22, "gap_is_direct": false, "least_direct_gap_eV": 3.26, "density_g_per_cm3": 1.54, "volume_Å3_per_atom": 9.8, "magnetic_order": "none", "covalent_groups_of_non_metals_per_formula_unit": {"C16H10N4O2": 1}, "dimensions_of_bonding": 0, "is_polar": false, "nearest_neighbours_Å": {"C–H": 1.08, "C–O": 1.21, "C–N": 1.31, "C–C": 1.38}, "neighbours": {"C1 and C11": "1 N at 1.39 Å and 2 C at 1.39 to 1.41 Å", "C2, C3, C6, C12, C13, C14, C15 and C16": "1 H at 1.08 Å and 2 C at 1.38 to 1.40 Å (C–C–C 116 to 122°)", "C4 and C9": "1 H at 1.08 Å, 1 N at 1.31 Å and 1 C at 1.43 Å (N–C–C 112°)", "C5 and C7": "3 C at 1.40 to 1.43 Å", "C8 and C10": "1 O at 1.21 Å, 1 N at 1.37 Å and 1 C at 1.53 Å", "H1, H2, H3, H4, H5, H6, H7, H8, H9 and H10": "1 C at 1.08 Å", "O1 and O2": "1 C at 1.21 Å", "N1 and N4": "2 C at 1.37 to 1.39 Å and 1 N at 1.38 Å", "N2 and N3": "1 C at 1.31 Å and 1 N at 1.38 Å (C–N–N 106°)"}, "lowest_mixture_of_other_formulas": [{"formula": "C", "share_of_atoms": 0.453}, {"formula": "NH4CH2O2N", "space_group": "Ibam", "share_of_atoms": 0.344, "formation_energy_eV_per_atom": -0.731, "structure_is_from": "the Materials Project"}, {"formula": "NH3", "space_group": "P2_13", "share_of_atoms": 0.125, "formation_energy_eV_per_atom": -0.365, "structure_is_from": "the Materials Project"}, {"formula": "C3H6N6", "space_group": "P2_1/c", "share_of_atoms": 0.078, "formation_energy_eV_per_atom": -0.23}], "energy_above_that_mixture_meV_per_atom": 279}, "measured": ["Measured at an unlisted temperature: a = 7.393 Å, b = 7.675 Å, c = 12.117 Å, α = 75.37°, β = 83.37° and γ = 79.04° (Garau et al., CrystEngComm, 2010; COD 7212223). The relaxed volume is 3.7% smaller. In the measured cell, the relaxed fractional coordinates put every atom but H within 0.09 Å of its measured place, and every H within 0.28 Å. A measured place of H is often rough, above all where it was found with X-rays, which hardly see H and put it too near the atom that it is bonded to."], "notes_on_the_results": {"notes": ["DFT reaches this structure both by itself and after a learned potential has taken the relaxation's first steps. No distortion of lower symmetry was looked for, except any that an order of spins or orbitals brings, so the crystal may be unstable against one.", "The strongest bonds, judged by their lengths, form separate C₁₆H₁₀O₂N₄ groups, and the shortest contact between those is H–H at 2.23 Å. Between atoms other than H it is C–O at 3.06 Å.", "No moments survive from a start with parallel spins.", "The band gap is indirect, from the zone-boundary point k = (0.5, 0.5, 0.5) to a point near k = (0.2, 0.08, −0.39). The least direct gap lies at a point near k = (0.39, 0.24, −0.18). Here k is in the reciprocal axes of the conventional cell."]}, "run_times": {"relaxation_and_ground_state": ["The learned potential PET-MAD, first guess at the structure, which DFT may not use (64 atoms): 45 s on 4 vCPUs (AMD EPYC).", "r²SCAN+rVV10 single point, 2 runs (64 atoms, 18 k-points, spin-polarised): 19 s each on 16 vCPUs.", "r²SCAN+rVV10 relaxation, 4 runs (64 atoms): from 11 s (18 k-points, 2 steps) to 42 s (18 k-points, 15 steps) on 16 vCPUs, summing to 1.9 min.", "r²SCAN+rVV10 single point with band energies, 3 runs (64 atoms, 18 k-points): from 11 s (bands at 15 k-points) to 28 s (bands at 96 k-points) on 16 vCPUs (AMD EPYC), summing to 63 s.", "Together these used 61 vCPU-minutes."]}}